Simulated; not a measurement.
{"formula": "SnSbSe4", "space_group": "C2/m", "property": "orbital make-up of the electronic states", "method": {"name": "r²SCAN+rVV10, with Löwdin's projections of the states", "program": "our DFT code", "known_error": "In our tests on 61 crystals, our DFT code and VASP agreed within 0.05 eV on a centre and 1 point on a share nine times in ten, but another choice of orbitals often changes a share by 10 to 60% of itself, and typically moves a centre by 0.1 eV, or by 0.3 for an early metal's d and 0.7 for a metal's p."}, "notes": ["Our DFT code projects the states on free atoms' orbitals, made orthogonal by Löwdin's method, and our own script averages over energy, so counts and shares are approximate.", "A shell's centre is the mean energy of the middle 80% of its filled states, over all its element's atoms, and its marks are the means around their 10% and 90% points. Its count includes its share of the bonds, so a formally empty shell has one too.", "Energies are from the Fermi level, and states are counted down to −17 eV. A shell may have gaps between its marks, so its centre is a mean and needn't be a level. Weight in a distant band can pull a mark far out, and the centre too.", "Densities of states are of both spins, and are converged to about 5%, except beside narrow peaks and in dips. Those at the Fermi level are averaged over about 0.1 eV, so beside a steep edge they take in its tail.", "The rest of the states lies in shells that aren't named, such as most elements' outer s, or in no orbital, as between the atoms.", "These states are calculated without spin–orbit coupling, which would split Sb 5p, Se 4p and Sn 5p."], "structure": {"cell": {"a": 12.561, "b": 3.839, "c": 6.667, "beta": 100.13}, "sites": [["Sn", "2a", 0, 0, 0], ["Sb", "2d", 0, 0.5, 0.5], ["Se", "4i", 0.1317, 0, 0.3703], ["Se", "4i", 0.3706, 0, 0.1173]], "relaxed_in": "r²SCAN+rVV10", "starting_structure": "a calculated one from the Alexandria database"}, "values": {"filled_shells": {"Sn 5s": {"electrons_per_atom": 1.3, "centre_eV": -8.09, "lower_mark_eV": -13.9, "upper_mark_eV": -5.7}, "Sn 5p": {"electrons_per_atom": 2.1, "centre_eV": null, "lower_mark_eV": null, "upper_mark_eV": -2.4}, "Sb 5s": {"electrons_per_atom": 1.7, "centre_eV": -9.28, "lower_mark_eV": -14.2, "upper_mark_eV": -2.4}, "Sb 5p": {"electrons_per_atom": 2.5, "centre_eV": null, "lower_mark_eV": null, "upper_mark_eV": -2.6}, "Se 4p": {"electrons_per_atom": 4.4, "centre_eV": -2.77, "lower_mark_eV": -6.0, "upper_mark_eV": -1.0}}, "states_at_the_fermi_level_per_eV_per_atom": 0.32, "mean_states_per_eV_per_atom_in_ranges_from_the_fermi_level": {"−1.5 to 0 eV": 0.53, "−0.3 to 0 eV": 0.26, "0 to 0.3 eV": 0.36, "0 to 1.5 eV": 0.3}, "shares_at_the_fermi_level_percent": {"Se 4p": 72, "Sb 5s": 20, "Sn 5s": 2, "Sb 5p": 2, "Sn 5p": 1, "the rest": 3}, "states_at_the_fermi_level_per_eV_per_atom_of_its_element": {"Sn 5s": 0.041, "Sn 5p": 0.023, "Sb 5s": 0.39, "Sb 5p": 0.029, "Se 4p": 0.35}}, "ground_state": {"method": "r²SCAN+rVV10", "program": "our DFT code", "energy_above_hull_meV_per_atom": 31, "magnetic_order": "none"}, "notes_on_the_results": {"notes": ["Part of Sn 5p lies far down, among the s bands, which pull its lower mark down to −13.6 eV, and can pull its centre too, which comes out at −5.84 eV, so neither is given as a value.", "Part of Sb 5p lies far down, among the s bands, which pull its lower mark down to −13.1 eV, and can pull its centre too, which comes out at −5.09 eV, so neither is given as a value.", "Within 1.5 eV of the Fermi level the density of states, per eV and atom and averaged over about 0.1 eV, is highest (1.09) at −1.20 eV. It stays above half of that from −2.63 to −0.88 eV, which reaches beyond those 1.5 eV. Within 1.5 eV of the Fermi level it is lowest (0.12) at +0.75 eV."]}, "run_times": {"this_property": ["Our DFT code, r²SCAN+rVV10 single point with density of states (6 atoms, 600 k-points, 3,240-point k-mesh for the density of states): 33 s on 16 vCPUs (AMD EPYC)."]}}